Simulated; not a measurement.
{"formula": "AgIn5S8", "space_group": "P-42m", "property": "Bader charges", "method": {"name": "r²SCAN+rVV10, with Bader's analysis of the density", "program": "our DFT code", "known_error": "In our tests on over 100 crystals, our DFT code's and VASP's mean charges of an element differed by 0.01 e in the median, and by about 0.3 e at most, in perchlorates, where our DFT code's match a calculation with all the electrons."}, "notes": ["Sites are numbered by element in the order of the structure's list, and are given only where an element's atoms differ by 0.05 e or more.", "A Bader charge is not an oxidation state: in a salt it's usually smaller, and in an alloy it also counts how the atoms share the space.", "Our own script averages the atoms' charges, and gives any maximum of the density on a bond between two like atoms of a non-metal or metalloid to those atoms.", "The remaining notes are on the crystal's structure and ground state.", "r²SCAN+rVV10 puts Cu's and Ag's filled d levels too high, so such a compound's gap is typically 0.6 to 1.1 eV too narrow, and can close."], "values": {"mean_charges_e": {"Ag": 0.39, "In": 1.32, "S": -0.87}, "charges_of_unlike_sites_e": {"S1": -0.91, "S2": -0.84}, "mean_basin_volumes_Å3": {"Ag": 22.2, "In": 18.9, "S": 29.4}}, "structure": {"cell": {"a": 5.57, "c": 11.335}, "sites": [["Ag", "1a", 0, 0, 0], ["In", "1b", 0.5, 0.5, 0.5], ["In", "4m", 0, 0.5, 0.2463], ["S", "4n", 0.2307, 0.2307, 0.3866], ["S", "4n", 0.271, 0.271, 0.8784]], "relaxed_in": "r²SCAN+rVV10", "starting_structure": "a calculated one from the Open Quantum Materials Database"}, "ground_state": {"method": "r²SCAN+rVV10", "program": "our DFT code", "energy_above_hull_meV_per_atom": 64, "magnetic_order": "none"}, "notes_on_the_results": {"notes": ["The remaining notes are on the crystal's structure and ground state.", "The crystal lies 64 meV per atom above another structure of this formula, one from the Materials Project in space group F-43m."]}, "run_times": {"this_property": ["Our DFT code, r²SCAN+rVV10 single point with Bader charges (14 atoms, 128 k-points): 32 s on 4 vCPUs (AMD EPYC)."]}}